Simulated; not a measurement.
{"formula": "Ba2PtIn", "space_group": "Cm", "property": "relaxed structure and formation energy", "method": {"name": "r²SCAN+rVV10", "program": "our DFT code", "known_error": "On layered crystals in our tests, it missed measured formation enthalpies by 0.08 eV per atom and volumes by 1.9% on average. Its competing phases and elements may have used any of our builds. Put on one zero, their energies agreed within 0.13 meV per atom in nine of ten, but about one magnetic run in fifty ended in another state."}, "notes": ["The values with spin–orbit coupling rest on a further run, with no atom moved. All the others leave it out. In our tests on six compounds, our DFT code and VASP differed by 0.01 eV per atom on average in the coupling's effect on the formation energy.", "The hull is built from a list of measured and predicted phases of these elements, in the same method. Most of those were relaxed by a learned potential and then loosely by DFT, which in a few left the potential's cell as it was.", "In our tests the cohesive energies of 22 transition metals missed by 0.4 eV per atom on average, and a compound carries its elements' errors in proportion.", "The states at the Fermi level are averaged over about 0.1 eV.", "A label such as Ba1 counts that element's sites, in the structure's order.", "The formation energy is relative to bcc Ba, fcc Pt and fcc In.", "Our list of phases has no other structure of this formula, so none was compared."], "structure": {"cell": {"a": 8.738, "b": 4.422, "c": 8.794, "beta": 106.59}, "sites": [["Ba", "2a", 0, 0, 0], ["Ba", "2a", 0.1471, 0, 0.507], ["Pt", "2a", 0.447, 0, 0.2532], ["In", "2a", 0.7617, 0, 0.2534]], "relaxed_in": "r²SCAN+rVV10", "before_relaxation": {"source": "a calculated one from the Alexandria database", "space_group": "Cm", "cell": {"a": 8.734, "b": 4.55, "c": 8.812, "beta": 107.12}, "sites": [["Ba", "2a", 0, 0, 0], ["Ba", "2a", 0.1517, 0, 0.5083], ["Pt", "2a", 0.4412, 0, 0.254], ["In", "2a", 0.7599, 0, 0.254]]}}, "values": {"formation_energy_eV_per_atom": -0.617, "energy_above_hull_meV_per_atom": 106, "cohesive_energy_eV_per_atom": 3.92, "band_gap_eV": 0.0, "states_at_fermi_level_per_eV_per_atom": 0.85, "unenhanced_sommerfeld_coefficient_mJ_per_K2_per_mol_of_atoms": 2.0, "density_g_per_cm3": 5.96, "volume_Å3_per_atom": 40.7, "magnetic_order": "none", "formation_energy_with_spin_orbit_eV_per_atom": -0.598, "band_gap_with_spin_orbit_eV": 0.0, "states_at_fermi_level_with_spin_orbit_per_eV_per_atom": 0.88, "dimensions_of_bonding": 2, "is_polar": true, "nearest_neighbours_Å": {"Pt–In": 2.74, "Ba–Pt": 3.26}, "neighbours": {"Ba1": "3 Pt (2 at 3.26 and 1 at 3.90 Å) and 3 In (1 at 3.46 and 2 at 3.49 Å)", "Ba2": "3 Pt (2 at 3.27 and 1 at 3.90 Å) and 3 In (1 at 3.47 and 2 at 3.48 Å)", "Pt": "3 In (2 at 2.74 and 1 at 2.75 Å) and 6 Ba (2 at 3.26, 2 at 3.27 and 2 at 3.90 Å)", "In": "3 Pt (2 at 2.74 and 1 at 2.75 Å) and 6 Ba at 3.46 to 3.49 Å"}, "lowest_mixture_of_other_formulas": [{"formula": "BaIn", "space_group": "Cmcm", "share_of_atoms": 0.5, "formation_energy_eV_per_atom": -0.594, "structure_is_from": "the Materials Project"}, {"formula": "BaPt", "space_group": "P6_3/mmc", "share_of_atoms": 0.5, "formation_energy_eV_per_atom": -0.852, "structure_is_from": "the Materials Project"}], "energy_above_that_mixture_meV_per_atom": 106}, "notes_on_the_results": {"notes": ["DFT reaches this structure both by itself and after a learned potential has taken the relaxation's first steps. No distortion of lower symmetry was looked for, except any that an order of spins or orbitals brings, so the crystal may be unstable against one.", "The strongest bonds, judged by their lengths, form layers, and the shortest contact between those is Ba–Ba at 4.86 Å.", "No moments survive from a start with parallel spins. The first, coarse run had moments, which died in the relaxation."]}, "run_times": {"relaxation_and_ground_state": ["The learned potential PET-MAD, first guess at the structure, which DFT may not use (4 atoms): 10 s on 4 vCPUs (AMD EPYC).", "Our DFT code, r²SCAN+rVV10 single point, 4 runs (4 atoms): from 13 s (192 k-points, light settings) to 20 s (192 k-points, spin-polarised, light settings) on 4 vCPUs (AMD EPYC), summing to 64 s.", "Our DFT code, r²SCAN+rVV10 relaxation, 7 runs (4 atoms): from 16 s (100 k-points, spin-polarised, 4 steps) to 2.1 min (240 k-points, spin-polarised, 17 steps) on 16 vCPUs (AMD EPYC), summing to 6.4 min.", "Our DFT code, r²SCAN+rVV10 single point with band energies (4 atoms, 288 k-points, bands at 432 k-points): 14 s on 16 vCPUs (AMD EPYC).", "Our DFT code, r²SCAN+rVV10 single point with density of states (4 atoms, 960 k-points): 21 s on 16 vCPUs (AMD EPYC).", "Our DFT code, r²SCAN+rVV10+SOC single point with density of states (4 atoms, 960 k-points): 40 s on 16 vCPUs (AMD EPYC).", "Together these used 2.1 vCPU-hours."]}}